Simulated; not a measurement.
{"formula": "CaAl2", "space_group": "Fd-3m", "property": "relaxed structure and ground state", "method": {"name": "PBEsol", "program": "VASP 6.6.1", "in_general": "The crystal is relaxed with density functional theory in VASP, a plane-wave PAW code, using PBEsol, a GGA functional, with spin. DFT starts from a learned potential's guess (PET-MAD or PET-OMat) where that lies near the starting structure, and from the starting structure too where the guess goes far. A few collinear magnetic orders are tried wherever a moment survives, and the relaxation keeps the starting symmetry unless such an order lowers it. All this is at 0 K, for perfectly ordered crystals, without zero-point energy, spin–orbit coupling, a Hubbard U or long-range dispersion forces. VASP gives the energies, forces and stresses, and our own optimiser moves the atoms and the cell, with the stress corrected for the finite cutoff."}, "structure": {"origin_choice": 2, "cell": {"a": 7.933}, "sites": [["Ca", "8a", 0.125, 0.125, 0.125], ["Al", "16d", 0.5, 0.5, 0.5]], "relaxed_in": "PBEsol", "starting_structure": "a measured one from the Crystallography Open Database", "before_relaxation": {"space_group": "Fd-3m", "origin_choice": 2, "cell": {"a": 8.02}, "sites": [["Ca", "8a", 0.125, 0.125, 0.125], ["Al", "16d", 0.5, 0.5, 0.5]]}}, "values": {"volume_Å3_per_atom": 20.8, "density_g_per_cm3": 2.5, "formation_energy_eV_per_atom": -0.342, "band_gap_eV": 0.0, "magnetic_order": "none"}, "measured": ["Measured at an unlisted temperature: a = 8.020 Å (Zeitschrift für Kristallographie 100, 540, 1939; COD 1010450). Cells that old were often given in kX units, and so may be 0.2% too short. The relaxed volume is 3.2% smaller."], "notes_on_the_results": {"notes": ["Relaxed CaAl₂: space group Fd-3m, 6 atoms in the primitive cell, 20.80 Å³ per atom, 2.50 g/cm³", "Neighbours: Ca has 12 Al at 3.29 Å and 4 Ca at 3.44 Å. Al has 6 Al at 2.80 Å and 6 Ca at 3.29 Å [icosahedron].", "Formation energy: −0.342 eV per atom, from fcc Ca (space group Fm-3m) and fcc Al (space group Fm-3m).", "Magnetism: no moments survive from a start with parallel spins.", "Band gap (PBEsol): none, so it is a metal. The density of states at the Fermi level, averaged over about 0.1 eV, is 0.46 per eV per atom."]}, "run_times": {"this_calculation": ["VASP, PBEsol single point, 2 runs (6 atoms): 6 s (4×4×4 k-mesh, spin-polarised, light settings) and 17 s (7×7×7 k-mesh) on 16 vCPUs (AMD EPYC).", "The learned potential PET-OMat, finite-difference Hessian to precondition DFT's relaxation (6 atoms): 8 s on 4 vCPUs (AMD EPYC).", "VASP, PBEsol relaxation (6 atoms, 6×6×6 k-mesh, 3 steps): 19 s on 16 vCPUs (AMD EPYC).", "VASP, PBEsol single point with band energies (6 atoms, 7×7×7 k-mesh, bands at 45 k-points): 31 s on 16 vCPUs (AMD EPYC).", "Together these used 20 vCPU-minutes."]}}